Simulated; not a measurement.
{"formula": "Sb4PTe7", "space_group": "P-3m1", "property": "Mössbauer parameters", "of": {"nucleus": "121Sb"}, "method": {"name": "r²SCAN+rVV10", "program": "dft", "known_error": "In our tests its isomer shifts missed 16 measured ones by 0.5 mm/s on average, and its quadrupole couplings missed 83 measured ones of various elements, three of them Sb's, by 10% in the median."}, "notes": ["The parameters are for atoms at rest. Velocities are for the γ ray of 37.13 keV. The coupling is eQVzz, for the ground level's tabulated quadrupole moment Q of −543 mb (Stone, IAEA, INDC(NDS)-0833, 2021). A site's number counts its element's sites in the structure's order.", "The isomer shift is against InSb, from the density at the nucleus by a straight line that is fitted to the measured shifts of 16 sites. In our tests that line put InSb itself at +0.47 mm/s, and not at zero. How well it ranks similar crystals hasn't been tested.", "Spin–orbit coupling is left out, which can move the gradients at and beside Sb and Te. In our tests it moved some heavy elements' by next to nothing, and Bi's in Bi₂Se₃ by over half."], "caution": "Some of these results are doubtful; see the notes after them.", "values": {"sites": {"Sb1": {"isomer_shift_mm_per_s": -5.14, "quadrupole_coupling_mm_per_s": -0.51, "Vzz_1e21_V_per_m2": 1.17, "asymmetry": 0, "Vzz_axis": "along c"}, "Sb2": {"isomer_shift_mm_per_s": -6.06, "quadrupole_coupling_mm_per_s": -0.3, "Vzz_1e21_V_per_m2": 0.69, "asymmetry": 0, "Vzz_axis": "along c"}}, "mean_isomer_shift_mm_per_s": -5.6}, "structure": {"cell": {"a": 4.299, "c": 23.227}, "sites": [["Sb", "2d", "1/3", "2/3", 0.1465], ["Sb", "2d", "1/3", "2/3", 0.4154], ["P", "1a", 0, 0, 0], ["Te", "1b", 0, 0, 0.5], ["Te", "2c", 0, 0, 0.2185], ["Te", "2d", "1/3", "2/3", 0.6576], ["Te", "2d", "1/3", "2/3", 0.936]], "relaxed_in": "r²SCAN+rVV10", "starting_structure": "a calculated one from the Alexandria database"}, "ground_state": {"method": "r²SCAN+rVV10", "program": "dft", "energy_above_hull_meV_per_atom": 90, "magnetic_order": "none"}, "notes_on_the_results": {"notes": ["At Sb1, a coarser mesh of k-points changes the quadrupole coupling by 0.09 mm/s.", "At Sb2, a coarser mesh of k-points changes the quadrupole coupling by 0.07 mm/s.", "By Löwdin's projections, Sb1's valence shell holds 1.89 s and 2.86 p electrons, of which the p orbital along the axis of Vzz holds 0.95 electrons, and the two across it 0.96 each on average; Sb2's valence shell holds 1.92 s and 2.77 p electrons, of which the p orbital along the axis of Vzz holds 0.92 electrons, and the two across it 0.93 each on average. These counts move charge from anions to cations, so they compare only between sites with like neighbours, and to about 0.03 electron. In our tests an imbalance of under 0.2 electron followed the gradient poorly. In a few test crystals an s electron was worth about −19 mm/s of shift, and a p electron +1."]}, "run_times": {"this_property": ["r²SCAN+rVV10 single point with electric field gradients, 2 runs (12 atoms): 14 s (288 k-points) and 18 s (576 k-points) on 16 vCPUs (Intel Xeon).", "r²SCAN+rVV10 single point (12 atoms, 288 k-points): 21 s on 16 vCPUs (Intel Xeon).", "Together these used 14 vCPU-minutes."]}}